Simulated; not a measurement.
{"formula": "CaCoN", "space_group": "P4/mmm", "property": "refractive index and optical absorption", "method": {"name": "r²SCAN by independent particles, moved to HSE06's gap, without excitons, local fields, phonons or spin–orbit coupling", "program": "dft", "known_error": "We have no test on magnets, and in our tests on 54 other crystals with direct gaps over 1.2 eV, it missed the refractive index measured below the gap by 3% on average."}, "notes": ["HSE06 can open a false gap in a magnetic chalcogenide, pnictide or intermetallic compound of V, Cr, Fe, Co or Ni that is really a metal, or make a real gap far too wide: in one of our tests three times the measured one.", "The onsets share the error of HSE06's gap. In our tests on 44 magnetic insulators of 3d metals, HSE06 missed the measured gap, mostly an edge of absorption, by 0.7 eV on average, and was usually too wide.", "The remaining notes are on the crystal's structure and ground state.", "r²SCAN can choose the wrong magnetic order, or give one to a crystal that really has none."], "caution": "Some of these results are doubtful; see the notes after them.", "values": {"refractive_index_at_long_wavelengths": 4.34, "electronic_permittivity": 19.0, "refractive_index_at_589_nm": 3.51, "refractive_index_at_589_nm_by_polarisation": {"across c": 2.46, "along c": 5.61}, "birefringence_at_long_wavelengths": 0.689, "birefringence_at_589_nm": 3.152, "abbe_number": null, "onset_of_direct_absorption_at_1_per_μm_eV": 0.76, "onset_above_band_gap_eV": 0.0, "onset_of_direct_absorption_at_10_per_μm_eV": 1.07, "direct_absorption_at_589_nm_per_μm": 27, "efficiency_of_an_ideal_solar_cell_0.5_μm_thick_by_direct_absorption_percent": 25.2}, "structure": {"cell": {"a": 3.574, "c": 3.528}, "sites": [["Ca", "1a", 0, 0, 0], ["Co", "1d", 0.5, 0.5, 0.5], ["N", "1c", 0.5, 0.5, 0]], "relaxed_in": "r²SCAN", "starting_structure": "a calculated one from the Alexandria database"}, "ground_state": {"method": "r²SCAN", "program": "dft", "energy_above_hull_meV_per_atom": 23, "magnetic_order": "antiferromagnetic"}, "notes_on_the_results": {"notes": ["Every transition is moved up by 0.55 eV, which makes the least direct gap 0.76 eV, as in HSE06. That is also its band gap.", "The transition across r²SCAN's least direct gap is allowed: its Kane energy 2|p|²/m is 5.50 eV, as a mean over polarisations (8.2 across c and 0.00 along c). That is summed over the 2 transitions within about 0.03 eV of the lowest.", "Some polarisation reaches 1 per μm at 0.76 eV, and at 1.21 eV all of them do, a spread of 0.45 eV. By axis, it is first reached at 0.76 eV across c and 1.21 eV along c.", "Up to 8 eV, the mean ε₂, smoothed by 0.1 eV, has 5 peaks, of which the lowest in energy and the most prominent are 30 at 1.2 eV, 20 at 2.6 eV, 8.0 at 4.0 eV and 5.2 at 5.2 eV.", "Light of 589 nm lies above the direct gap, so the index there is the real part of a complex one, which we haven't tested and which can change fast with the wavelength. The mean index rises by 0.7438 from 656 to 486 nm, for an Abbe number of 3.4, which doesn't count, since the crystal absorbs at or near those wavelengths.", "The mean indices, the absorption, its onsets and the efficiency are from n and k averaged over the three principal polarisations, whose permittivities are the eigenvalues of the complex tensor. The electronic permittivity is the mean of those eigenvalues in the static limit, and so needn't be the mean index squared. At 589 nm the three polarisations have indices of 2.46, 2.46 and 5.61, and coefficients 4πk/λ of 31, 31 and 18 per μm. Where the polarisations differ much, a real film or powder can be far from their mean, depending on its grains' size and orientation.", "Sunlight (AM1.5G) offers 56.9 mA/cm² above the band gap of 0.76 eV, of which a film 500 nm thick on a mirror, with no reflection at its front, absorbs 56.9. With only the radiative loss of a perfect absorber with that gap, a film's efficiency would be 25.2%. That is as uncertain as the absorption near the edge.", "The shift exceeds the gap that it corrects, so the strength of the absorption near the edge is uncertain. Where that absorption is strong, the index is uncertain too, even at long wavelengths. In a magnet one shift for all transitions is crude, and those within an ion's own shell, which colour many such crystals, are missing.", "The remaining notes are on the crystal's structure and ground state.", "The crystal lies 23 meV per atom above another structure of this formula, one built by analogy with a form of CaNiN, in space group P4_2/mmc.", "Calculated moments can open a gap as narrow as this crystal's in one that is really a metal, as r²SCAN's do in TaSe₂, though a real gap may also be wider."]}, "run_times": {"this_property": ["HSE06 single point with band energies, 3 runs (6 atoms, 75 k-points, spin-polarised): from 11 s (bands at 3 k-points) to 13 s (bands at 6 k-points) on 16 vCPUs (AMD EPYC), summing to 37 s.", "PBEsol+U single point, 2 runs (6 atoms, 3×3×3 k-mesh, spin-polarised): 4 to 5 s each on 4 vCPUs (AMD EPYC).", "PBEsol+U search for the lowest filling of the orbitals (6 atoms, 3×3×3 k-mesh, spin-polarised, light settings): 8 s on 4 vCPUs (AMD EPYC).", "r²SCAN single point with independent-particle optics (6 atoms, 432 k-points, 72 bands, k·p interpolation between the k-points, spin-polarised): 64 s on 4 vCPUs (AMD EPYC).", "r²SCAN single point with independent-particle optics (6 atoms, 432 k-points, 1 k-point for the optics, 28 empty bands, spin-polarised): 19 s on 4 vCPUs (AMD EPYC).", "Together these used 17 vCPU-minutes."]}}